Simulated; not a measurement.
{"title": "Selective deposition: binding and first reactions of pyridine on amorphous MoO₃ with 4.1 OH per nm² (a model of molybdenum's native oxide)", "notation": "A star marks what is bound to the surface. py is pyridine.", "series": [{"series": "Selective deposition: pyridine on each surface", "what_changes": "the surface"}, {"series": "Selective deposition: each inhibitor on amorphous MoO₃ with 4.1 OH per nm² (a model of molybdenum's native oxide)", "what_changes": "the inhibitor"}], "method": {"slab": "The slab is a free film of fixed area, which a learned potential quenched from the melt, gave three split water molecules on top, and annealed. r²SCAN+rVV10 then relaxed it, and found no lower form in three anneals of 2 ps from 600 K. Its lower part is held, and its back is bare. For this record DFT relaxed all but the 43 held atoms of the slab's 105 (Mo₂₄H₆O₇₅), in a periodic cell of 13.00 by 13.00 Å at 120° (1.46 nm²) that is 32.5 Å high.", "dft": "Plane-wave PAW DFT, with a cutoff of 540 eV (around which the plane waves fade out), the Γ point alone, Gaussian smearing of 0.01 eV and a dipole correction. Each gas is one molecule in a box, at the same cutoff. Structures were converged on r²SCAN+rVV10's own forces, to 0.03 eV/Å unless a doubt says otherwise, by our optimiser, in which a learned potential only chooses the next point. Each energy is then a single point with a search for lower electronic states, magnetic ones included. The values in HSE06-D3(BJ), optB88-vdW, rev-vdW-DF2 and ωB97M-V are such single points on r²SCAN+rVV10's structures, and not those methods' own minima or saddles. ωB97M-V was run only where r²SCAN+rVV10 gives the slab a gap of over 1.2 eV in all the states concerned.", "search_for_poses": "Poses of the whole molecule were proposed by the learned potential PET-MAD-S 1.6.0 and another learned potential, from 240 starts and by brief heating. DFT relaxed 6 of the lowest. The bound state is the lowest that stayed whole, of those and of the reactions' own starts, and a lower one may exist.", "search_for_reactions": "The sorts of reaction were chosen by rule, from the molecule's groups and the face's sites. Each was searched with the potential PET-MAD (PET-MAD-S 1.6, learned from r²SCAN without spin), with D3(BJ) added, from many docked starts at a few sites of each kind and from the lowest poses, by climbing from half-made bonds and by driving them. A second search with a learned potential proposed further paths. DFT followed the likeliest paths of the likeliest sorts, going by their tops and by how firmly their products are held. A product is its own path's, where one was joined, and a lower one may lie at another site. No barrier was searched for between the gas, the bound state and a path's own start. A lower path, or another reaction altogether, may exist.", "warnings": "The optimiser's points go through the program's interface for dynamics, which can warn of a trajectory's energy whenever the search jumps to an unrelated structure. A real change of electronic state at a given structure shows against its single point, and is then listed as a doubt.", "states": "All of these are r²SCAN+rVV10's, unless a key names another method. An atom's number is its place in the cell, and a bonded neighbour is any atom within about 1.3 times the sum of the covalent radii, which at a saddle can be a mere contact. Energies count from the surface before the step, with any arriving gas far away. An imaginary wavenumber is from DFT's curvature along a direction that the optimiser's model gave, so its size is a lower limit. Atoms' moments are Hirshfeld's. A slab's gap and edges are those of the whole thin slab at its k-points, surface states and underside included, so they aren't the material's own. Where a molecule has no bound empty level, its LUMO is a state of its box. The dipole is the whole cell's, and is positive where its positive end is on top. Positions are those of the molecule and the atoms that hold it, with the vacuum along +z."}, "known_errors": ["This method's transition states missed our check against measurements: r²SCAN+rVV10 put 18 of 19, mostly of small molecules on silicon and metals, lower against the gas than experiments do, and was off by 0.38 eV on average (76% of their mean size, or 3.7 decades in a rate at 250 °C), and rev-vdW-DF2 by 0.30 eV (59%). A second check judged r²SCAN+rVV10's mean errors by pass marks that we fixed beforehand. Its measurements are mostly of small molecules, and its desorptions mostly of weakly bound ones, near 200 K. The 55 free-energy barriers to desorption from metals were 22% off, mostly too high, which passes, but is no better than guessing one value for all (rev-vdW-DF2 was 30% off, mostly too low, and misses). Without Au and Ag r²SCAN+rVV10's error is 32%, which would miss. The 31 on bare oxides and graphite were 18% off, which passes (rev-vdW-DF2 was 29% off, and misses). The 20 prefactors of desorption were 1.5 decades off, mostly too high, which only just passes, but is no better than guessing one value for all. The 16 free-energy barriers to a first reaction on metals were 26% off, mostly too low, which misses (rev-vdW-DF2 was 26% off, mostly too low, and misses). The 14 free-energy barriers to a layer's decomposition on metals were 51% off, mostly too high, which misses, and is no better than guessing one value for all (rev-vdW-DF2 was 50% off, and misses). The worst was four times too high, in a perfect layer that left its fragments no free site, and 3 more layers gave no value. The 10 chances that a precursor reacts at a collision were 4.2 decades off, too high in 8, which misses, and is no better than guessing one value for all (rev-vdW-DF2 was 4.0 decades off, too high in 8, and misses). About half of those references are our estimates from the dose that saturates a face, whereas the calculation is for its best site. The 12 chances that H₂ or CH₄ reacts at a collision with a metal were 1.6 decades off, too high in 12, which passes (rev-vdW-DF2 was 1.0 decades off, too high in 10, and passes). The 43 full layers' densities were 27% off, which misses. On metals the outcome was right for 42 of 43 molecules that react on heating, and 18 of 27 that leave whole, which misses. Another 5 of its slowest cases hadn't ended. No rate was checked for a precursor of Mo, Ru or Hf, on a native oxide, or for any precursor on a layer.", "In r²SCAN+rVV10, 39 bound states moved by 0.02 eV on average (1% of the binding), and by 0.2 eV at most. The tops of 34 fastest reactions moved by 0.11 eV (11% of the barrier): four were lower by 0.1 to 0.5 eV, and three were higher, the worst by 0.8 and 1.2 eV. Once a slower reaction's top fell by 0.5 eV, which made it the fastest. Both searches share their potentials and their rules for sites, so they can miss the same path.", "Outside the rates, energies are electronic ones, extrapolated to no smearing, with no zero-point, thermal or entropy terms and no spin–orbit coupling. They hold for this slab and coverage, and the slab's size wasn't varied for this case.", "The face is one ideal slab, without steps, defects or impurities other than any that its description names, and it carries one such molecule in each cell.", "These are calculated steps on ideal slabs, and no forecast of whether or where a film grows, even where the methods agree. A rule that we built on such steps called 22 of 50 published cases of selective deposition rightly (44%), where always saying “no selectivity” gets 25."], "doubts": ["This is one patch of 1.5 nm² of one glass, whose sites differ from each other and from other patches'. It has a hollow about 5 Å deep. All of its Mo is Mo(VI), where a real native oxide has lower oxides and the metal beneath it, which can take or give electrons.", "Some of these results are doubtful; see the notes after them."], "binding": {"value": {"quantity": "adsorption energy, which is negative where it binds. With its sign turned it's the barrier to desorption, if none lies in the way of adsorption", "eV": {"r²SCAN+rVV10": -0.9, "HSE06-D3(BJ)": -0.96, "optB88-vdW": -0.99, "rev-vdW-DF2": -0.87, "ωB97M-V": -0.91}, "agreement": "The slab's 5 methods with dispersion agree on the sign, and span 0.12 eV, or 13% of r²SCAN+rVV10's value."}, "relaxed_poses_above_the_lowest_in_r²SCAN+rVV10_eV": "0.00 (it reacted), 0.37 (it reacted), 0.37 (it reacted), 0.83, 0.87, 1.24. These are the relaxations' own energies, before any search for a lower magnetic state.", "held_by": "1 bond between its N and the face's Mo", "shortest_distances_Å": {"its N to the face's Mo": 2.28}, "states": {"the surface alone": {"bonded_neighbours_Å": {"Mo13": "O3 1.68, O23 1.72, O8 1.86, O35 1.97, O103 2.33"}, "bader_charges_e": {"Mo13": 2.73}, "gap_eV": {"r²SCAN+rVV10": 2.29, "HSE06-D3(BJ)": 3.31}, "band_edges_from_the_vacuum_eV": {"r²SCAN+rVV10": {"highest_filled": -8.36, "lowest_empty": -6.07}, "HSE06-D3(BJ)": {"highest_filled": -9.15, "lowest_empty": -5.84}}, "dipole_e_Å": 0.27}, "the free molecule": {"bonded_neighbours_Å": {"C108": "H114 1.09, N109 1.33, C107 1.39", "N109": "C108 1.33, C110 1.33"}, "bader_charges_e": {"C108": 0.58, "N109": -1.24}, "homo_lumo_gap_eV": {"r²SCAN+rVV10": 4.56, "HSE06-D3(BJ)": 5.78}}, "the bound molecule": {"bonded_neighbours_Å": {"Mo13": "O23 1.68, O3 1.69, O8 1.92, O35 2.09, N109 2.28", "C108": "H114 1.08, N109 1.34, C107 1.38", "N109": "C110 1.34, C108 1.34, Mo13 2.28"}, "bader_charges_e": {"Mo13": 2.71, "C108": 0.52, "N109": -1.34, "sum over the atoms from the gas": 0.19}, "gap_eV": {"r²SCAN+rVV10": 2.44, "HSE06-D3(BJ)": 3.47}, "dipole_e_Å": 1.01}}, "vibrations": {"method": "r²SCAN+rVV10, harmonic, with imaginary wavenumbers written as negative", "moving_atoms": "C5H5N", "zero_point_energy_less_the_reactants_eV": 0.08, "wavenumbers_per_cm": [3214, 3204, 3196, 3188, 3175, 1640, 1608, 1516, 1480, 1384, 1325, 1243, 1184, 1103, 1093, 1063, 1038, 1033, 1017, 986, 903, 780, 723, 663, 652, 442, 408, 216, 176, 164, 97, 71, 44]}, "positions_Å": "O3 10.40 5.43 18.72; O8 10.47 3.49 16.67; Mo13 9.32 4.52 17.80; O23 8.70 3.32 18.80; O35 7.89 4.56 16.28; C106 5.80 7.62 19.66; C107 7.15 7.93 19.79; C108 8.08 7.05 19.27; N109 7.73 5.92 18.65; C110 6.43 5.61 18.56; C111 5.44 6.43 19.05; H112 5.04 8.30 20.03; H113 7.48 8.84 20.28; H114 9.15 7.23 19.35; H115 6.19 4.67 18.07; H116 4.40 6.15 18.93"}, "notes_on_the_binding": ["HSE06-D3(BJ)'s values are less sure, since the program warned of the surface alone and the bound molecule (dispersion reference change)."], "reactions": [{"sort": "a reaction in which the face's O–H bond parts", "equation": "pyridine → C₅H₅N(H)*, with what it took from the face in brackets", "reacting_bonds": {"where_the_path's_search_began": "as in a pose that reacted while it was relaxed", "bonds_to_form": ["N109–H105"], "bonds_to_break": ["O8–H105"]}, "outcome": "No barrier was found along this path. DFT followed it downhill to the reacted state. It starts 0.34 eV below the reactants apart, with the gas's nearest atom 2.5 Å from one of the surface's.", "values": [{"quantity": "reaction energy with all the products on the surface, from the reactants apart", "eV": {"r²SCAN+rVV10": -1.74, "HSE06-D3(BJ)": -1.76, "optB88-vdW": -1.87, "rev-vdW-DF2": -1.64, "ωB97M-V": -1.75}, "agreement": "The slab's 5 methods with dispersion agree on the sign, and span 0.23 eV, or 13% of r²SCAN+rVV10's value."}], "notes": ["HSE06-D3(BJ)'s values are less sure, since the program warned of the surface before the step and the path's end (dispersion reference change)."], "states": [{"state": "the path's start", "is": "no minimum, but the point from which DFT's free relaxation began, as the potential's search placed it", "energy_eV": -0.34, "lengths_Å": {"N109–H105": 2.77, "O8–H105": 0.98}}, {"state": "the path's end", "is": "a minimum", "energy_eV": -1.74, "lengths_Å": {"N109–H105": 1.03, "O8–H105": 2.38}, "bonded_neighbours_Å": {"O8": "Mo13 1.70", "H105": "N109 1.03", "N109": "H105 1.03, C108 1.34, C110 1.34"}, "bader_charges_e": {"O8": -0.85, "H105": 0.54, "N109": -1.34, "sum over the atoms from the gas": 0.4}, "gap_eV": {"r²SCAN+rVV10": 2.32, "HSE06-D3(BJ)": 3.34}, "dipole_e_Å": 0.83, "other_bonds_since_the_reactants": "O23–H98 formed, and O97–H98 parted"}], "positions_Å": {"the path's end": "O8 -1.61 5.34 15.86; Mo13 -2.98 4.70 16.66; H105 0.62 4.63 16.30; C106 3.32 6.47 18.11; C107 2.30 7.18 17.49; C108 1.30 6.48 16.84; N109 1.34 5.14 16.82; C110 2.31 4.42 17.41; C111 3.32 5.08 18.08; H112 4.12 7.01 18.60; H113 2.28 8.26 17.49; H114 0.47 6.94 16.34; H115 2.23 3.35 17.31; H116 4.10 4.50 18.54"}, "notes_on_the_results": {"doubts": ["By the path's end, O97–H98 parted too. The energies include that."]}}, {"sort": "scission of one of its C–H bonds", "equation": "pyridine → C₅H₄N* + H*, by C–H scission", "reacting_bonds": {"where_the_product's_search_began": "at a C bonded to one C, one H and one N, with the molecule's H brought to an O atom bonded to two Mo, and its C to an O atom bonded to one Mo", "bonds_to_form": ["H115–O7", "C110–O38"], "bonds_to_break": ["C110–H115"]}, "outcome": "No path for this step was found, so the barrier is unknown. The search ended thus: “The search hadn't ended after 540 DFT calculations.” The product is the lowest that a separate search with the potential found, relaxed by DFT.", "doubts": ["Some of these results are doubtful; see the notes after them."], "values": [{"quantity": "reaction energy with all the products on the surface, from the reactants apart", "eV": {"r²SCAN+rVV10": -1.05, "HSE06-D3(BJ)": -1.47, "optB88-vdW": -0.85, "rev-vdW-DF2": -0.75}, "agreement": "The slab's 4 methods with dispersion agree on the sign, and span 0.72 eV, or 69% of r²SCAN+rVV10's value."}], "notes": ["HSE06-D3(BJ)'s values are less sure, since the program warned of the surface before the step and the surface after the step (dispersion reference change)."], "states": [{"state": "the surface after the step", "is": "a minimum", "energy_eV": -1.05, "lengths_Å": {"H115–O7": 0.97, "C110–O38": 1.32, "C110–H115": 3.5}, "bonded_neighbours_Å": {"O7": "H115 0.97, Mo57 1.92, Mo73 2.46", "O38": "C110 1.32, Mo73 1.92", "C110": "O38 1.32, N109 1.35, C111 1.40", "H115": "O7 0.97"}, "bader_charges_e": {"O7": -1.17, "O38": -1.2, "C110": 1.2, "H115": 0.64, "sum over the atoms from the gas": 1.38}, "moments_muB": {"cell": 0.0, "Mo45": -0.63, "Mo73": 0.58}, "gap_eV": {"r²SCAN+rVV10": 0.19, "HSE06-D3(BJ)": 0.85}, "band_edges_from_the_vacuum_eV": {"r²SCAN+rVV10": {"highest_filled": -5.57, "lowest_empty": -5.39}, "HSE06-D3(BJ)": {"highest_filled": -6.21, "lowest_empty": -5.35}}, "dipole_e_Å": 0.64, "other_bonds_since_the_reactants": "O52–H99 formed, and O56–H99 parted"}], "notes_on_the_results": {"doubts": ["By the surface after the step, O56–H99 parted too. The energies include that.", "The relaxation of the surface after the step ran out of steps, with a largest force of 0.07 eV/Å."]}}], "rates": {"about": "Rates are by transition-state theory, from each named method's energies on r²SCAN+rVV10's structures, with a value for each temperature. The spread is the range of the methods' logarithms. rev-vdW-DF2 and optB88-vdW are close kin, so their agreement shows little. Gases are ideal, with their translation, rigid rotation, symmetry number and spin. Calculated vibrations are r²SCAN+rVV10's harmonic ones, of the whole molecule and of the surface's light atoms that it engages. A small imaginary one counts as real, and any under 50 cm⁻¹ is raised to that. Estimated vibrations come from a rule of ours, which turns a gas's rigid motions into soft vibrations and is fitted to calculated ones, so their prefactors are only typical ones. On 919 calculated states, most of them outside that fit, it misses the free energy's thermal part by 12% on average (about 13-fold in a rate at 280 °C), and by far more with bulky ligands, so it's shifted to match a like calculated state where there is one. Every site is taken to cover 0.2 nm², to match the calculated one, to ignore its neighbours and to trap each molecule that strikes it while it's empty. Desorption follows from that by detailed balance. “At once” marks a constant over kT/h, about 10¹³ s⁻¹, where this theory fails and no spread is given. A reaction's rate is how fast an unreacted site is converted for good, if that were its only reaction. A product can fall back until its by-product leaves, or until a further step uses it up, which is assumed to take a second. Only the time that a site spends unreacted is counted, so a rate can exceed that step's. A reaction with no barrier, whose product lies below the bound molecule, is taken straight from the gas, with no wait as that molecule, so its rate is an upper limit. The rate includes the wait for a molecule, so it can't exceed the collisions, and methods that all reach that limit may still differ on the barrier. Tunnelling, other conformers and a weakly bound molecule's free gliding are left out, so the spread isn't the whole error. These are single steps on an ideal face, and not rates of growth.", "celsius": [150, 250, 350, 450], "gas_pressure_Pa": 10, "log10_collisions_with_a_site_per_second": [4.5, 4.4, 4.4, 4.3], "the_whole_molecule": {"vibrations": "calculated", "entropy_of_adsorption_J_per_mol_K_at_250_C_and_1_bar": -177, "desorption": {"log10_prefactor_per_second_at_250_C": 17.5, "arrhenius_activation_energy_eV_at_250_C": {"r²SCAN+rVV10": 0.76, "rev-vdW-DF2": 0.73, "optB88-vdW": 0.85, "HSE06-D3(BJ)": 0.82, "ωB97M-V": 0.77}, "log10_rate_constant_per_second": {"r²SCAN+rVV10": [8.3, 10.1, 11.3, 12.1], "rev-vdW-DF2": [8.7, 10.4, 11.5, 12.3], "optB88-vdW": [7.3, 9.2, 10.6, 11.5], "HSE06-D3(BJ)": [7.7, 9.6, 10.8, 11.7], "ωB97M-V": [8.3, 10.0, 11.2, 12.0], "spread": [1.4, 1.2, 0.9, 0.8]}}, "log10_share_of_sites_taken_if_it_did_not_react": {"r²SCAN+rVV10": [-3.9, -5.7, -6.9, -7.7], "rev-vdW-DF2": [-4.3, -6.0, -7.2, -8.0], "optB88-vdW": [-2.8, -4.8, -6.2, -7.1], "HSE06-D3(BJ)": [-3.2, -5.2, -6.4, -7.4], "ωB97M-V": [-3.8, -5.6, -6.8, -7.7], "spread": [1.5, 1.2, 1.0, 0.9]}}, "reactions": [{"equation": "pyridine → C₅H₅N(H)*, with what it took from the face in brackets", "note": "No barrier was found on the path to its product. By r²SCAN+rVV10 at 250 °C its product mostly falls back, so its rate rests on the assumed further step, and would be higher if that is quicker.", "vibrations": "calculated", "log10_rate_of_first_reaching_its_product_per_site_per_second": {"r²SCAN+rVV10": [4.5, 4.4, 4.4, 4.3], "rev-vdW-DF2": [4.5, 4.4, 4.4, 4.3], "optB88-vdW": [4.5, 4.4, 4.4, 4.3], "HSE06-D3(BJ)": [4.5, 4.4, 4.4, 4.3], "ωB97M-V": [4.5, 4.4, 4.4, 4.3], "spread": [0.0, 0.0, 0.0, 0.0]}, "log10_rate_per_site_per_second_if_it_were_the_only_reaction": {"r²SCAN+rVV10": [4.5, 2.8, 0.4, -1.4], "rev-vdW-DF2": [4.4, 1.9, -0.4, -2.0], "optB88-vdW": [4.5, 3.9, 1.4, -0.5], "HSE06-D3(BJ)": [4.5, 3.0, 0.5, -1.2], "ωB97M-V": [4.5, 2.9, 0.5, -1.3], "spread": [0.1, 2.0, 1.8, 1.5]}}, {"equation": "pyridine → C₅H₄N* + H*, by C–H scission", "note": "No path was found, so it has no rate."}]}, "notes_on_the_results": {"doubts": ["D3's coefficients for Mo switch near these structures, by a step of about 0.18 eV for each such atom, so HSE06-D3(BJ)'s values are less sure."]}, "run_times": ["placing of the adsorbate's starts, by geometry alone: 5 s on 4 vCPUs (AMD EPYC).", "relaxations with a learned potential, and not DFT, 2 runs (116 atoms): 2 to 50 s each on one shared H100.", "anneals by molecular dynamics, and relaxations with a learned potential, and not DFT, 3 runs (116 atoms): 34 to 48 s each on one shared H100.", "search for poses with the learned potential PET-MAD-S 1.6.0 and D3 (116 atoms): 1,235 s on 16 vCPUs (Intel Xeon).", "r²SCAN+rVV10 relaxation, with the learned potential PET-MAD choosing the steps, 13 runs (105 to 116 atoms): 105 to 2,598 s each on 16 vCPUs (AMD EPYC, Intel Xeon).", "r²SCAN+rVV10 single point, with a search for lower electronic states, 11 runs (105 to 116 atoms): 160 to 446 s each on 16 vCPUs (AMD EPYC, Intel Xeon).", "r²SCAN+rVV10 relaxation of a molecule in the DFT code, with the learned potential PET-MAD choosing the steps (11 atoms): 21 s on 8 vCPUs (AMD EPYC).", "r²SCAN+rVV10 single point of a molecule in the DFT code, with a search for lower electronic states (11 atoms): 37 s on 8 vCPUs (AMD EPYC).", "search for the step's paths with the learned potential PET-MAD and D3(BJ) (116 atoms): 3,471 s on 16 vCPUs (Intel Xeon).", "first guesses at the step's saddles with the learned potential PET-MAD and D3(BJ) (116 atoms): 311 s on 16 vCPUs (Intel Xeon).", "searches for saddles and their ends with a learned potential, and not DFT, 3 runs (116 atoms): 35 to 183 s each on one shared H100.", "turning groups about their bonds, with no energies: 2 s on 4 vCPUs (Intel Xeon).", "checks of the proposed structures with the learned potential PET-MAD and D3(BJ) (116 atoms): 421 s on 8 vCPUs (Intel Xeon).", "r²SCAN+rVV10 search for saddles and their ends in the DFT code, with the learned potential PET-MAD choosing the steps, 2 runs (116 atoms): 366 to 5,097 s each on 32 vCPUs (AMD EPYC, Intel Xeon).", "search for the lowest product with the learned potential PET-MAD and D3(BJ) (116 atoms): 682 s on 16 vCPUs (Intel Xeon).", "r²SCAN+rVV10 search near a path's top in the DFT code, with the learned potential PET-MAD choosing the steps, 2 runs (116 atoms): 416 to 2,319 s each on 16 vCPUs (AMD EPYC, Intel Xeon).", "rev-vdW-DF2 single point of a molecule in the DFT code, with a search for lower electronic states (11 atoms): 18 s on 8 vCPUs (AMD EPYC).", "optB88-vdW single point of a molecule in the DFT code, with a search for lower electronic states (11 atoms): 22 s on 8 vCPUs (AMD EPYC).", "HSE06-D3(BJ) single point of a molecule in the DFT code, with a search for lower electronic states (11 atoms): 22 s on 8 vCPUs (AMD EPYC).", "rev-vdW-DF2 single point, with a search for lower electronic states, 4 runs (105 to 116 atoms): 59 to 295 s each on 16 vCPUs (AMD EPYC, Intel Xeon).", "optB88-vdW single point, with a search for lower electronic states, 4 runs (105 to 116 atoms): 68 to 326 s each on 16 vCPUs (AMD EPYC, Intel Xeon).", "HSE06-D3(BJ) single point, with a search for lower electronic states (105 atoms): 25 s on one H100.", "HSE06-D3(BJ) single point, with a search for lower electronic states, 3 runs (116 atoms): 827 to 1,588 s each on 16 vCPUs (Intel Xeon).", "ωB97M-V single point of a molecule in the DFT code, with a search for lower electronic states (11 atoms): 49 s on 8 vCPUs (AMD EPYC).", "ωB97M-V single point, with a search for lower electronic states (105 atoms): 2,584 s on 16 vCPUs (AMD EPYC).", "a run of the DFT code that needed more memory, 2 runs (116 atoms): 480 to 1,124 s each on 16 vCPUs (AMD EPYC, Intel Xeon).", "ωB97M-V single point, with a search for lower electronic states, 2 runs (116 atoms): 1,166 to 2,113 s each on 32 vCPUs (AMD EPYC, Intel Xeon).", "r²SCAN+rVV10 force constants by finite differences in the DFT code, 5 runs (105 to 116 atoms): 345 to 1,182 s each on 16 vCPUs (AMD EPYC, Intel Xeon).", "r²SCAN+rVV10 force constants by finite differences in the DFT code (11 atoms): 182 s on 8 vCPUs (AMD EPYC)."]}